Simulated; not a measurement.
{"material": "amorphous Ge₄₈Te₅₂", "family": "selector and phase-change alloys", "design": {"base": "Ge", "second": "Te", "second_percent": 52, "third": null, "third_percent": 0, "fourth": null, "fourth_percent": 0}, "nominal_atomic_percent": {"Ge": 48.0, "Te": 52.0}, "method": "One cell of this glass, which learned potentials quenched from the melt and DFT then relaxed. One cell's values scatter about the glass's. The melts were cooled under a load, which was chosen to bring six trial glasses near their measured densities. So fast a quench leaves more disorder than a real glass has, and the composition may really crystallise or unmix. VASP then calculated the cells in r²SCAN+rVV10 at one k-point, without spin. A cell counts as relaxed if no force is over 0.15 eV/Å. A learned potential proposes how the ions follow a strain or a field, and directions in which it slides are pinned. That can leave one cell's modulus a fifth too high. The moduli are Voigt's averages, an upper bound. Neighbours are counted within 0.4 Å of the sum of their covalent radii but not across four-membered rings, and their means are over the atoms. The mean bond length averages each kind of bond's median. The formation energy is from the elements' crystals and molecules, whose runs had their own cutoff and k-meshes, with no correction. The electrons' responses are plain r²SCAN's. The spectrum is of independent electrons on a finer mesh, with the empty bands raised by HSE06's shift. Tauc's line is fitted where α is 100,000 to 400,000 per cm. The index is at 1550 nm, from that spectrum alone. The index leaves out the defects' absorption, below the Tauc gap or under 0.25 eV in r²SCAN. A nearly gapless cell's index can be a fifth from the others'.", "check_against_measurements": {"summary": "Against measurements on chalcogenide films and glasses, this method's mean error, and its root-mean-square error in a change, were: density 3% low and 4% (32 cases, and 1 with no value); Young's modulus 14% low and 20% (32 cases); index 7% high and 11% (18 cases); dielectric constant κ 4% high and 24% (8 cases, and 2 with no value); Tauc gap 22% low and 29% (27 cases). Over amorphous materials of all sorts, they were 1% high and 2% for 50 bond lengths, and 1% high and 13% for 53 coordination numbers. Between like materials the Tauc gap did no better than predicting no change. There were too few cases to judge dielectric constant κ. No formation energy or thermal conductivity was compared.", "properties": {"density": {"bar": "met", "least_change_taken_as_resolved": "10%"}, "Young's modulus": {"bar": "missed, with an error in a change of 20%, against a bar of 13% and 44% for predicting no change", "least_change_taken_as_resolved": "22%"}, "refractive index": {"bar": "missed, with an error in a change of 11%, against a bar of 3.5% and 22% for predicting no change", "least_change_taken_as_resolved": "13%"}, "mean bond length": {"bar": "missed, with an error in a change of 2.7% among films, against a bar of 2% and 22% for predicting no change", "least_change_taken_as_resolved": "4%"}, "mean coordination number": {"bar": "missed, with an error in a change of 13% (15% among films), against a bar of 10% and 69% for predicting no change", "least_change_taken_as_resolved": "17%"}}, "failed": {"Tauc gap, between like materials": "an error in a change of 29%, against a bar of 9% and 24% for predicting no change"}}, "atoms_in_the_cell": {"Ge": 48, "Te": 52}, "density_g_per_cm3": 5.367, "youngs_modulus_gpa": 27.519, "mean_coordination": 2.98, "mean_bond_length_angstrom": 2.706, "formation_energy_ev_per_atom": 0.067, "refractive_index": 4.813, "bulk_modulus_gpa": 19.944, "shear_modulus_gpa": 10.834, "electronic_dielectric_constant": 18.582, "hse06_gap_between_levels_at_gamma_ev": 0.801, "failures": [], "structure_from_the_learned_potential": {"cubic_cell_side_angstrom": 14.408, "positions_angstrom": {"Ge": [[3.585, 9.3, 7.986], [8.569, 13.505, 7.824], [6.434, 7.53, 10.065], [10.831, 7.447, 8.894], [8.944, 5.719, 5.215], [6.266, 7.758, 3.241], [9.565, 5.709, 12.547], [8.009, 3.774, 1.499], [13.061, 5.351, 4.265], [7.212, 13.055, 0.643], [12.548, 3.422, 7.873], [5.876, 6.042, 13.371], [8.389, 11.026, 10.893], [2.181, 2.36, 9.185], [1.729, 13.302, 2.882], [10.951, 13.993, 0.455], [2.297, 7.644, 4.623], [4.462, 8.199, 1.231], [14.362, 13.257, 10.336], [10.175, 11.963, 4.04], [14.265, 3.019, 3.805], [11.779, 1.353, 9.224], [4.097, 4.546, 14.145], [6.592, 10.246, 2.982], [0.672, 6.847, 0.677], [3.715, 0.632, 5.281], [4.548, 11.823, 10.391], [11.622, 3.913, 1.407], [2.177, 0.093, 10.208], [3.241, 2.621, 6.897], [4.664, 12.302, 12.909], [7.796, 9.273, 6.384], [12.6, 12.617, 1.675], [11.921, 8.801, 11.96], [2.148, 3.752, 12.784], [14.145, 10.916, 5.113], [12.604, 1.356, 14.18], [12.579, 14.238, 7.337], [8.674, 3.883, 8.856], [13.435, 5.027, 12.512], [5.602, 1.735, 12.085], [0.092, 12.097, 12.581], [12.434, 10.879, 13.173], [5.17, 5.955, 6.786], [7.055, 2.832, 5.754], [4.395, 11.406, 2.889], [10.125, 9.603, 7.517], [0.858, 6.166, 7.803]], "Te": [[13.592, 13.405, 3.948], [14.206, 7.541, 3.408], [12.642, 6.142, 6.76], [12.615, 10.085, 1.228], [5.699, 2.578, 0.399], [1.962, 10.318, 12.96], [7.826, 6.389, 0.661], [7.992, 10.615, 0.834], [12.116, 7.037, 13.854], [14.181, 12.176, 7.457], [5.038, 8.635, 5.561], [10.393, 14.071, 5.814], [10.91, 4.767, 10.172], [3.236, 12.261, 5.1], [2.261, 4.976, 5.731], [4.897, 8.381, 12.927], [4.201, 13.802, 8.715], [8.856, 8.303, 4.075], [2.468, 9.906, 1.877], [5.657, 3.208, 7.929], [10.433, 12.463, 12.813], [2.223, 10.571, 10.106], [6.579, 4.823, 4.124], [9.387, 8.453, 11.186], [10.714, 5.833, 2.928], [7.083, 13.655, 12.529], [9.625, 3.126, 6.363], [8.87, 0.192, 1.926], [4.788, 13.59, 1.512], [14.211, 4.238, 0.754], [3.266, 0.264, 12.647], [11.985, 1.798, 2.861], [13.254, 8.43, 9.815], [13.236, 1.065, 11.422], [6.379, 10.406, 9.063], [7.596, 11.708, 4.968], [10.307, 11.77, 9.039], [0.179, 4.004, 9.548], [6.309, 0.696, 4.581], [3.857, 3.663, 10.71], [1.19, 8.862, 6.746], [3.868, 6.891, 9.127], [7.82, 6.588, 7.813], [7.11, 4.906, 11.388], [2.425, 1.506, 3.103], [0.184, 13.751, 0.251], [1.414, 6.306, 12.299], [9.244, 0.983, 9.738], [14.188, 1.76, 6.304], [3.176, 5.862, 1.803], [10.072, 3.225, 13.819], [11.578, 9.932, 5.302]]}}, "structure_relaxed_by_dft": {"cubic_cell_side_angstrom": 14.63, "positions_angstrom": {"Ge": [[3.358, 9.571, 8.095], [8.749, 13.628, 8.039], [6.316, 7.957, 10.279], [11.12, 7.45, 9.256], [9.121, 5.865, 5.409], [6.039, 8.37, 3.41], [9.679, 5.725, 12.832], [8.115, 3.832, 1.524], [13.251, 5.21, 4.402], [7.285, 13.434, 0.662], [13.045, 3.244, 8.138], [6.051, 6.236, 13.47], [8.595, 11.141, 11.084], [2.445, 2.403, 9.289], [1.536, 13.379, 2.912], [11.097, 14.227, 0.392], [2.181, 7.645, 4.864], [4.652, 8.19, 1.201], [0.214, 13.361, 10.383], [10.216, 12.124, 4.136], [14.559, 2.993, 3.722], [11.954, 1.151, 9.266], [4.198, 4.774, 14.286], [6.506, 10.751, 3.065], [0.77, 6.855, 0.76], [3.774, 0.524, 5.399], [4.687, 12.07, 10.623], [11.84, 4.056, 1.356], [2.385, 0.138, 10.348], [3.438, 2.676, 6.934], [4.858, 12.658, 13.121], [7.905, 9.488, 6.305], [12.797, 12.86, 1.603], [12.109, 8.909, 12.237], [2.233, 3.907, 12.969], [14.207, 10.972, 5.078], [12.743, 1.389, 14.296], [12.75, 14.343, 7.302], [8.821, 4.185, 8.903], [13.642, 5.186, 12.791], [5.694, 1.888, 12.198], [0.14, 12.292, 12.744], [12.675, 11.035, 13.375], [5.339, 6.058, 6.976], [7.193, 2.856, 5.791], [4.337, 11.812, 2.782], [10.2, 9.54, 7.624], [0.835, 6.213, 8.045]], "Te": [[13.644, 13.53, 3.976], [14.399, 7.453, 3.608], [12.76, 5.716, 7.04], [12.94, 10.315, 1.242], [5.767, 2.734, 0.284], [2.094, 10.546, 13.24], [7.869, 6.476, 0.706], [7.972, 10.928, 0.966], [12.288, 7.123, 14.143], [14.242, 12.188, 7.491], [5.219, 8.807, 5.883], [10.469, 14.208, 5.952], [11.113, 4.832, 10.45], [3.054, 12.265, 5.017], [2.16, 4.967, 5.952], [5.41, 8.653, 12.748], [4.507, 14.054, 8.949], [8.634, 8.316, 3.962], [2.656, 10.018, 1.766], [5.849, 3.188, 8.023], [10.539, 12.493, 13.117], [2.34, 10.84, 10.325], [6.842, 4.965, 4.267], [9.572, 8.542, 11.423], [10.928, 5.775, 3.092], [7.268, 13.967, 12.729], [9.746, 3.191, 6.45], [9.049, 0.282, 1.924], [4.824, 14.08, 1.552], [14.513, 4.251, 0.73], [3.361, 0.387, 12.812], [12.244, 1.84, 2.705], [13.497, 8.561, 10.122], [13.382, 0.872, 11.415], [6.461, 10.571, 9.287], [7.623, 11.978, 5.146], [10.463, 11.762, 9.162], [0.379, 3.957, 9.773], [6.224, 0.985, 4.272], [3.993, 3.843, 10.906], [0.977, 8.975, 6.935], [3.852, 7.132, 9.188], [7.986, 6.683, 7.864], [7.319, 4.861, 11.615], [2.374, 1.309, 3.212], [0.146, 14.06, 0.149], [1.4, 6.472, 12.544], [9.445, 0.964, 9.819], [14.317, 1.708, 6.323], [3.257, 5.921, 1.876], [10.144, 3.275, 14.079], [11.53, 9.979, 5.325]]}}, "run_times": ["melt and quench on a learned NEP in LAMMPS, and an anneal on PET-MAD-S 1.6, 6 runs (100 atoms): 941 to 1,327 s each on 4 vCPUs (AMD EPYC).", "r²SCAN+rVV10 relaxation in VASP, 6 runs (100 atoms): 677 to 1,501 s each on 16 vCPUs (AMD EPYC, Intel Xeon).", "r²SCAN response to a field in VASP (100 atoms): 2,201 s on 16 vCPUs (AMD EPYC).", "r²SCAN+rVV10 force constants in VASP (100 atoms): 415 s on 16 vCPUs (AMD EPYC).", "r²SCAN+rVV10 elastic constants in VASP, 6 runs (100 atoms): 776 to 1,360 s each on 16 vCPUs (AMD EPYC, Intel Xeon).", "HSE06 levels in VASP, 4 runs (100 atoms): 151 to 195 s each on 16 vCPUs (AMD EPYC, Intel Xeon).", "r²SCAN optical spectrum in VASP, 4 runs (100 atoms): 371 to 594 s each on 16 vCPUs (AMD EPYC, Intel Xeon).", "r²SCAN response to a field in VASP, with no result, 3 runs: 56 to 70 s each on 16 vCPUs (AMD EPYC, Intel Xeon)."]}